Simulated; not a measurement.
{"formula": "ScHfGa6", "space_group": "P4/mmm", "property": "electric field gradients and quadrupole couplings", "method": {"name": "r²SCAN", "program": "dft", "known_error": "In our tests on 74 crystals, 83 quadrupole couplings of various elements lay typically 10% from the measured ones, and within 25% four times in five, though small ones can be far off."}, "notes": ["The gradients are for atoms at rest. Vzz is the tensor's principal value of largest size. A coupling is the size of eQVzz/h, for the isotope's tabulated quadrupole moment Q (Stone, IAEA, INDC(NDS)-0833, 2021). A site's number counts its element's sites in the structure's order.", "Spin–orbit coupling is left out, which can move the gradients at and beside Hf. In our tests it moved some heavy elements' by next to nothing, and Bi's in Bi₂Se₃ by over half."], "caution": "Some of these results are doubtful; see the notes after them.", "structure": {"cell": {"a": 4.066, "c": 8.138}, "sites": [["Sc", "1a", 0, 0, 0], ["Hf", "1b", 0, 0, 0.5], ["Ga", "1c", 0.5, 0.5, 0], ["Ga", "1d", 0.5, 0.5, 0.5], ["Ga", "4i", 0, 0.5, 0.2488]], "relaxed_in": "r²SCAN", "starting_structure": "a calculated one from the Alexandria database"}, "values": {"sites": {"Sc": {"Vzz_1e21_V_per_m2": 0.59, "asymmetry": 0.0, "isotope": "45Sc", "quadrupole_coupling_size_MHz": 3.15, "highest_NQR_line_MHz": 0.675}, "Hf": {"Vzz_1e21_V_per_m2": -3.35, "asymmetry": 0.0, "isotope": "177Hf", "quadrupole_coupling_size_MHz": 273, "highest_NQR_line_MHz": 58.5}, "Ga1": {"Vzz_1e21_V_per_m2": 6.31, "asymmetry": 0.0, "Vzz_axis": "along c", "isotope": "69Ga", "quadrupole_coupling_size_MHz": 26.1, "highest_NQR_line_MHz": 13.0}, "Ga2": {"Vzz_1e21_V_per_m2": 8.71, "asymmetry": 0.0, "Vzz_axis": "along c", "isotope": "69Ga", "quadrupole_coupling_size_MHz": 36.0, "highest_NQR_line_MHz": 18.0}, "Ga3": {"Vzz_1e21_V_per_m2": 7.38, "asymmetry": 0.01, "Vzz_axis": "at right angles to c", "isotope": "69Ga", "quadrupole_coupling_size_MHz": 30.5, "highest_NQR_line_MHz": 15.3}}}, "ground_state": {"method": "r²SCAN", "program": "dft", "energy_above_hull_meV_per_atom": 10, "magnetic_order": "none"}, "notes_on_the_results": {"notes": ["By Löwdin's projections, Ga1's p orbital along the axis of Vzz holds 0.61 electrons, and the two across it 0.77 each on average; Ga2's p orbital along the axis of Vzz holds 0.56 electrons, and the two across it 0.75 each on average; Ga3's p orbital along the axis of Vzz holds 0.59 electrons, and the two across it 0.76 each on average. These counts move charge from anions to cations, so they compare only between sites with like neighbours, and to about 0.03 electron. In our tests an imbalance of under 0.2 electron followed the gradient poorly.", "At Sc and Hf, a coarser mesh of k-points may change the gradient by up to a quarter, or by 0.04 × 10²¹ V/m² where it is small."]}, "run_times": {"this_property": ["r²SCAN single point with electric field gradients (8 atoms, 2,744 k-points): 16 s on 16 vCPUs (AMD EPYC).", "r²SCAN single point with electric field gradients (8 atoms, 1,352 k-points): 18 s on 4 vCPUs (AMD EPYC).", "r²SCAN single point (8 atoms, 648 k-points): 21 s on 4 vCPUs (AMD EPYC).", "Together these used 6.9 vCPU-minutes."]}}